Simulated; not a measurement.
{"formula": "Sr2CdAsP", "space_group": "Cmc2_1", "property": "band gap", "method": {"name": "HSE06, without phonons or spin–orbit coupling, but for the values that name the coupling", "program": "dft", "known_error": "In our tests on 150 semiconductors to which it gave 1 to 4 eV, HSE06 missed the measured gap by 0.3 eV on average, and was up to about 1 eV too narrow in ionic ones."}, "values": {"band_gap_eV": 1.48, "gap_type": "direct", "valence_top_at": "Γ", "conduction_bottom_at": "Γ", "least_direct_gap_eV": 1.48, "band_gap_with_spin_orbit_eV": 1.46}, "structure": {"cell": {"a": 4.4, "b": 16.842, "c": 7.427}, "sites": [["Sr", "4a", 0, 0.0334, 0], ["Sr", "4a", 0, 0.1997, 0.3303], ["Cd", "4a", 0, 0.4048, 0.1528], ["As", "4a", 0, 0.1759, 0.749], ["P", "4a", 0, 0.4399, 0.7946]], "relaxed_in": "r²SCAN+rVV10", "starting_structure": "a calculated one from the Open Quantum Materials Database"}, "ground_state": {"method": "r²SCAN+rVV10", "program": "dft", "energy_above_hull_meV_per_atom": 7, "band_gap_eV": 1.17, "magnetic_order": "none"}, "notes_on_the_results": {"notes": ["The gap with spin–orbit coupling is HSE06's, less the 0.02 eV that the coupling takes from the gap in r²SCAN on this structure."]}, "run_times": {"this_property": ["HSE06 single point (10 atoms, 48 k-points): 35 s on 16 vCPUs (Intel Xeon).", "r²SCAN single point, 2 runs (10 atoms): 14 s (40 k-points) and 31 s (160 k-points) on 4 vCPUs (Intel Xeon).", "r²SCAN single point with band energies, 2 runs (10 atoms, 40 k-points): 18 s (bands at 4 k-points) and 39 s (bands at 62 k-points) on 4 vCPUs (Intel Xeon).", "r²SCAN+SOC single point with band energies (10 atoms, 40 k-points, with a search for the band edges over many further k-points): 42 s on 16 vCPUs (Intel Xeon).", "Together these used 27 vCPU-minutes.", "Of these, the runs added for a study of the band edges with spin–orbit coupling (methods run: r²SCAN, r²SCAN+SOC) used 18 vCPU-minutes.", "A calculation may also rest on runs that weren't added for it."]}}